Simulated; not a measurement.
{"formula": "CuAg2Zn8", "space_group": "C2/m", "property": "electric field gradients and quadrupole couplings", "method": {"name": "r²SCAN", "program": "dft", "known_error": "In our tests on 74 crystals, 83 quadrupole couplings of various elements lay typically 10% from the measured ones, and within 25% four times in five, though small ones can be far off."}, "notes": ["The gradients are for atoms at rest. Vzz is the tensor's principal value of largest size. A coupling is the size of eQVzz/h, for the isotope's tabulated quadrupole moment Q (Stone, IAEA, INDC(NDS)-0833, 2021). A site's number counts its element's sites in the structure's order."], "caution": "Some of these results are doubtful; see the notes after them.", "values": {"sites": {"Cu": {"Vzz_1e21_V_per_m2": -0.62, "asymmetry": 0.37, "Vzz_axis": "at 41° to its shortest bond (to Zn)", "isotope": "63Cu", "quadrupole_coupling_size_MHz": 3.27, "highest_NQR_line_MHz": 1.67}, "Ag": {"Vzz_1e21_V_per_m2": -1.29, "asymmetry": 0.95}, "Zn1": {"Vzz_1e21_V_per_m2": -0.9, "asymmetry": 0.55, "isotope": "67Zn", "quadrupole_coupling_size_MHz": 2.67, "highest_NQR_line_MHz": 0.761}, "Zn2": {"Vzz_1e21_V_per_m2": -1.2, "asymmetry": 0.8, "isotope": "67Zn", "quadrupole_coupling_size_MHz": 3.53, "highest_NQR_line_MHz": 0.965}, "Zn3": {"Vzz_1e21_V_per_m2": 0.97, "asymmetry": 0.4, "isotope": "67Zn", "quadrupole_coupling_size_MHz": 2.86, "highest_NQR_line_MHz": 0.834}, "Zn4": {"Vzz_1e21_V_per_m2": null}}}, "structure": {"cell": {"a": 13.884, "b": 3.818, "c": 6.153, "beta": 105.99}, "sites": [["Cu", "2a", 0, 0, 0], ["Ag", "4i", 0.275, 0, 0.3539], ["Zn", "4i", 0.0866, 0, 0.4415], ["Zn", "4i", 0.1743, 0, 0.9055], ["Zn", "4i", 0.3689, 0, 0.8326], ["Zn", "4i", 0.4593, 0, 0.2723]], "relaxed_in": "r²SCAN", "starting_structure": "a calculated one from the Alexandria database"}, "ground_state": {"method": "r²SCAN", "program": "dft", "energy_above_hull_meV_per_atom": 39, "magnetic_order": "none"}, "notes_on_the_results": {"notes": ["In 10²¹ V/m², Vzz comes out as −0.27 (asymmetry 0.11) at Zn4. That isn't given as a value, since it changes much with the k-points.", "At Cu, a coarser mesh of k-points changes the gradient by 14%.", "By Löwdin's projections, Cu's d orbitals hold 9.81 electrons, and dxy + dx²−y² − (dxz + dyz)/2 − dz² is 0.00, with z along the axis of Vzz. These counts move charge from anions to cations, so they compare only between sites with like neighbours, and to about 0.03 electron. A positive imbalance makes Vzz more positive, but uneven p orbitals, which aren't counted, often outweigh it.", "At Ag, Zn1, Zn2 and Zn3, a coarser mesh of k-points may change the gradient by up to a quarter, or by 0.04 × 10²¹ V/m² where it is small.", "Where the asymmetry is near 1, Vzz's sign and axis say little."]}, "run_times": {"this_property": ["r²SCAN single point with electric field gradients, 2 runs (11 atoms): 14 s (600 k-points) and 33 s (1,280 k-points) on 16 vCPUs (AMD EPYC).", "r²SCAN single point (11 atoms, 600 k-points): 23 s on 16 vCPUs (AMD EPYC).", "Together these used 19 vCPU-minutes."]}}